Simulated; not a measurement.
{"formula": "Pb3O4", "space_group": "P4_2/mbc", "property": "relaxed structure and ground state", "method": {"name": "optB88-vdW", "program": "VASP 6.6.1", "in_general": "The crystal is relaxed with density functional theory in VASP, a plane-wave PAW code, using optB88-vdW, a nonlocal van der Waals functional, with spin. DFT starts from a learned potential's guess (PET-MAD or PET-OMat) where that lies near the starting structure, and from the starting structure too where the guess goes far. A few collinear magnetic orders are tried wherever a moment survives, and the relaxation keeps the starting symmetry unless such an order lowers it. All this is at 0 K, for perfectly ordered crystals, without zero-point energy, spin–orbit coupling or a Hubbard U. VASP gives the energies, forces and stresses, and our own optimiser moves the atoms and the cell, with the stress corrected for the finite cutoff.", "caveats": ["Spin–orbit coupling, which is left out, may narrow or close this gap. In our tests on 186 insulators with lead, pooled over methods from PBE and r²SCAN to hybrids and G₀W₀, it took 0.3 eV off the gap in the median, and up to 1.4."]}, "structure": {"cell": {"a": 8.921, "c": 6.74}, "sites": [["Pb", "4d", 0, 0.5, 0.25], ["Pb", "8h", 0.1436, 0.1623, 0], ["O", "8g", 0.3274, 0.8274, 0.25], ["O", "8h", 0.0934, 0.6375, 0]], "relaxed_in": "optB88-vdW", "starting_structure": "a measured one from the Crystallography Open Database", "before_relaxation": {"space_group": "P4_2/mbc", "cell": {"a": 8.811, "c": 6.563}, "sites": [["Pb", "4d", 0, 0.5, 0.25], ["Pb", "8h", 0.14, 0.163, 0], ["O", "8g", 0.329, 0.829, 0.25], ["O", "8h", 0.096, 0.637, 0]]}}, "values": {"volume_Å3_per_atom": 19.16, "density_g_per_cm3": 8.49, "formation_energy_eV_per_atom": -1.176, "band_gap_eV": 1.14, "least_direct_gap_eV": 1.2, "magnetic_order": "none"}, "measured": ["Measured at 293 K: a = 8.811 Å and c = 6.563 Å (Gavarri and Weigel, Journal of Solid State Chemistry, 1975; COD 9012124). The relaxed volume is 5.3% larger. In the measured cell, the relaxed fractional coordinates put every atom within 0.04 Å of its measured place."], "notes_on_the_results": {"notes": ["Relaxed Pb₃O₄: space group P4_2/mbc, 28 atoms in the primitive cell, 19.16 Å³ per atom, 8.49 g/cm³", "Neighbours: Pb1 has 6 O (2 at 2.18 and 4 at 2.24 Å) [PbO₆ octahedron, angles 83 to 99°]. Pb2 has 4 O (2 at 2.25, 1 at 2.36 and 1 at 2.77 Å) [PbO₄, all to one side, with angles of 70, 87, 97 and 145°]. O1 has 3 Pb (1 at 2.18 and 2 at 2.25 Å). O2 has 4 Pb (2 at 2.24, 1 at 2.36 and 1 at 2.77 Å). The shortest Pb–Pb distance is 3.37 Å.", "Formation energy: −1.176 eV per atom, from fcc Pb (space group Fm-3m) and O₂ molecules.", "Magnetism: no moments survive from a start with parallel spins.", "Band gap (optB88-vdW): 1.14 eV, indirect, from M to Γ. The least direct gap is 1.20 eV, at Γ. Spin–orbit coupling, which is left out, may narrow or close this gap. In our tests on 186 insulators with lead, pooled over methods from PBE and r²SCAN to hybrids and G₀W₀, it took 0.3 eV off the gap in the median, and up to 1.4."]}, "run_times": {"this_calculation": ["VASP, optB88-vdW single point, 2 runs (28 atoms): 2.1 min (8 k-points, spin-polarised, light settings) and 2.5 min (54 k-points) on 32 vCPUs (AMD EPYC).", "The learned potential PET-OMat, finite-difference Hessian to precondition DFT's relaxation (28 atoms): 10 s on 4 vCPUs (AMD EPYC).", "VASP, optB88-vdW relaxation (28 atoms, 8 k-points, 3 steps): 3.8 min on 32 vCPUs (Intel Xeon).", "VASP, optB88-vdW single point with band energies (28 atoms, 16 k-points, bands at 34 k-points): 4.8 min on 32 vCPUs (AMD EPYC).", "Together these used 7.0 vCPU-hours."]}}